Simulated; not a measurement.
{"material": "amorphous Co₄₇Fe₃₀P₂₃", "nominal_atomic_percent": {"Co": 47.0, "Fe": 30.0, "P": 23.0}, "how_its_cells_were_made": "The learned potential PET-OMat-S 1.0 cooled 4 melts of about 100 atoms (starting temperature 1600 to 1700 K) at 17 to 18 K/ps, with its pressure corrected to DFT's, to 45% of their starting temperature, and then to 300 K in a few ps. VASP, in r²SCAN at one k-point, with collinear spin from a ferromagnetic start, then relaxed each glass's atoms and volume at 0 K. So fast a quench leaves more disorder than a real glass has, and the composition may really crystallise or unmix.", "cell": "Number 4 of 4. One cell's values scatter about the glass's.", "atoms_in_the_cell": {"Co": 47, "Fe": 30, "P": 23}, "structure": {"method": "A learned potential's quench, relaxed in r²SCAN by VASP.", "cubic_cell_side_angstrom": 10.398, "positions_angstrom": {"Co": [[4.82, 4.28, 4.31], [6.78, 3.3, 1.75], [7.93, 7.68, 10.12], [6.97, 9.71, 3.55], [5.43, 3.56, 7.83], [4.06, 1.55, 8.16], [0.72, 2.33, 3.18], [9.2, 3.31, 0.5], [4.98, 2.32, 5.75], [0.8, 4.78, 3.4], [0.98, 9.82, 8.9], [4.22, 7.39, 1.65], [0.19, 6.38, 7.9], [9.99, 5.53, 1.3], [8.73, 1.88, 2.45], [2.79, 1.82, 1.51], [3.11, 7.52, 5.91], [7.43, 2.51, 6.69], [1.08, 7.22, 4.32], [0.41, 0.42, 0.96], [2.96, 8.28, 10.09], [4.15, 3.69, 1.82], [0.71, 3.88, 9.23], [9.89, 1.62, 9.25], [9.0, 5.32, 9.38], [9.83, 1.84, 6.68], [6.79, 6.62, 6.08], [3.28, 5.7, 0.15], [3.12, 3.43, 6.75], [0.6, 4.04, 6.8], [3.0, 1.14, 5.78], [4.81, 9.76, 9.33], [5.47, 4.38, 0.03], [9.31, 8.67, 8.13], [0.79, 8.62, 6.46], [6.78, 7.44, 2.26], [0.66, 0.45, 5.05], [6.94, 2.77, 4.15], [6.59, 8.39, 8.22], [6.56, 5.76, 8.55], [0.21, 8.62, 2.43], [2.78, 0.54, 9.87], [9.23, 7.26, 5.96], [3.95, 9.98, 1.38], [1.72, 6.9, 1.63], [7.09, 5.26, 3.72], [2.45, 5.23, 5.28]], "Fe": [[4.61, 9.73, 4.94], [1.72, 4.09, 1.36], [5.09, 1.66, 0.46], [5.54, 7.08, 10.2], [7.97, 0.43, 8.02], [5.59, 0.08, 7.09], [4.75, 1.62, 3.24], [2.34, 5.37, 7.98], [3.1, 9.71, 7.51], [4.1, 7.42, 8.26], [1.65, 1.74, 7.88], [2.84, 3.11, 3.85], [7.51, 5.46, 0.82], [2.89, 8.33, 3.38], [2.43, 0.41, 3.29], [9.25, 3.52, 4.78], [8.49, 9.73, 1.6], [9.33, 6.35, 3.55], [3.11, 5.58, 2.97], [0.11, 7.84, 10.24], [8.56, 4.92, 6.72], [4.92, 6.86, 4.27], [9.44, 9.0, 4.42], [7.66, 1.24, 0.08], [7.41, 9.22, 6.06], [6.26, 9.38, 0.77], [3.29, 3.28, 9.62], [4.58, 5.55, 6.38], [7.4, 3.52, 9.36], [8.63, 0.98, 4.75]], "P": [[1.25, 2.19, 10.39], [6.45, 0.8, 5.11], [9.32, 3.36, 8.09], [8.26, 6.86, 7.89], [6.53, 4.33, 5.82], [6.72, 1.05, 2.15], [7.57, 7.58, 4.33], [10.16, 0.31, 3.06], [1.09, 5.79, 10.11], [2.31, 9.48, 5.2], [1.82, 7.82, 8.17], [1.23, 2.5, 5.46], [5.46, 5.5, 2.15], [8.8, 4.11, 2.63], [9.59, 10.11, 6.54], [5.22, 8.11, 6.43], [4.42, 5.24, 8.73], [5.1, 8.92, 2.91], [1.93, 9.25, 1.32], [9.23, 9.98, 9.86], [6.19, 1.64, 8.69], [8.94, 7.43, 1.64], [0.09, 5.6, 5.49]]}}, "density": {"method": "The volume that VASP's r²SCAN gave after the learned potential's quench.", "known_error": "Against 31 measured amorphous metals it was 3% high on average, and its root-mean-square error in a change was 9%.", "g_per_cm3": 7.62}}